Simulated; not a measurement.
{"formula": "RbSnSb", "space_group": "R3m", "property": "spin–orbit splittings at the band edges", "method": {"name": "r²SCAN with spin–orbit coupling", "program": "dft", "known_error": "In our tests on 11 semiconductors with no atom heavier than tellurium, r²SCAN's split-off energies were typically 5% under the measured ones (in Carrier and Wei, arXiv:cond-mat/0403409), while its gaps are usually too narrow, and its spin splittings have had only one test against measurement (Sakano et al., arXiv:1205.3005)."}, "notes": ["The bands, and so the gap, were made self-consistent with spin–orbit coupling, with no atom moved.", "Coordinates of k are in the reciprocal axes of the conventional cell.", "The remaining notes are on the crystal's structure and ground state.", "Without spin–orbit coupling, a narrow gap in r²SCAN+rVV10 of a compound of Sb, Te, Hg or Tl can be too wide as well as too narrow.", "With spin–orbit coupling a gap in r²SCAN+rVV10 is usually too narrow, so it needn't be nearer the real one than the gap without."], "values": {"r²SCAN_gap_without_the_coupling_eV": 0.68, "r²SCAN_gap_with_the_coupling_eV": 0.56, "valence_top_at": "near k = (0.02, 0.02, 1.5)", "conduction_bottom_at": "zone-boundary point k = (0, 0, 1.5)", "valence_spin_splitting_meV": 70, "valence_spin_splitting_coefficient_α_eV_Å": 1.1, "conduction_spin_splitting_meV": 0, "conduction_spin_splitting_coefficient_α_eV_Å": 0.43}, "structure": {"cell": {"a": 4.394, "c": 20.647}, "sites": [["Rb", "3a", 0, 0, 0], ["Sn", "3a", 0, 0, 0.1996], ["Sb", "3a", 0, 0, 0.7974]], "relaxed_in": "r²SCAN+rVV10", "starting_structure": "a calculated one from the Alexandria database"}, "ground_state": {"method": "r²SCAN+rVV10", "program": "dft", "energy_above_hull_meV_per_atom": 0, "magnetic_order": "none"}, "notes_on_the_results": {"notes": ["Without the coupling, neither edge is a threefold level that lies clear of the other bands, so no split-off energy is given.", "Spins at the valence edge: the band's two branches lie 70 meV apart. The edge lies 0.045 Å⁻¹ from the zone-boundary point k = (0, 0, 1.5), where time reversal makes them meet, and 29 meV higher than the band there. Near that point they part by 2αk, with a linear coefficient α of 1.10 eV Å across [0 0 1] and next to nothing along it. The spins circle round the point at right angles to k, in Rashba's pattern. Their component along any one axis makes up at most 50% of their squared length, with each direction of k weighted by its splitting squared. Rashba's pattern makes up 100% of the spins' squared length, with the same weights.", "Spins at the conduction edge: the band's two branches lie within 1 meV of each other. Near the zone-boundary point k = (0, 0, 1.5) they part by 2αk, with a linear coefficient α of 0.43 eV Å across [0 0 1] and next to nothing along it. The spins circle round the point at right angles to k, in Rashba's pattern. Their component along any one axis makes up at most 50% of their squared length, with each direction of k weighted by its splitting squared. Rashba's pattern makes up 100% of the spins' squared length, with the same weights."]}, "run_times": {"this_property": ["r²SCAN single point, 2 runs (3 atoms): 6 s (108 k-points) and 11 s (392 k-points) on 4 vCPUs (Intel Xeon).", "r²SCAN single point with band energies, 3 runs (3 atoms, 196 k-points): from 8 s (bands at 29 k-points) to 23 s (bands at 150 k-points) on 4 vCPUs (Intel Xeon), summing to 42 s.", "r²SCAN+SOC single point with band energies (3 atoms, 196 k-points, with a search for the band edges over many further k-points): 12 s on 16 vCPUs (Intel Xeon).", "Together these used 7.1 vCPU-minutes."]}}